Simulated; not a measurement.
{"material": "Hf0.5Zr0.5O2 with N on 3.12% of the anion sites and compensating vacancies on 1.56% of the O sites, as a (111) film at -2% biaxial strain", "series": ["Hf0.5Zr0.5O2 with 2 N on anion sites and 1 anion vacancy, in a cell of 32 formula units, as a (111) film: the strain changes", "Fluorite oxides with 2 N on anion sites and 1 anion vacancy, in a cell of 32 formula units, as a (111) film at -2% strain: the host changes"], "method": "Plane-wave PAW DFT in our DFT code, with static nuclei, in a neutral periodic cell of 32 formula units, Hf16Zr16O61N2. Structures were searched with the learned potential PET-MAD, which also proposed the steps, and relaxed on r²SCAN+rVV10's forces at the k-point (¼, ¼, ¼). Values in r²SCAN, PBEsol and LDA are each relaxed again in that functional, on its own lattice, and HSE06's are single points on the r²SCAN+rVV10 structures. Energies, gaps and charges are taken on four k-points that include Γ, after a search for lower electronic states, which also tries spin in the main method, and in the others if the gap is narrow. A gap is between the last filled and the first empty level there, a defect's included. The smooth cutoff is centred at 570 eV, or 510 eV in HSE06. The film is a bulk cell with no surfaces, whose plane is held at this strain from the same composition's stress-free polar phase (positive is tensile). It can stretch and shear out of that plane. The polar phase's long axis is a, its polar and spacer layers alternate along b, and its polar axis is c. Space groups are those of the pure oxides. The starting state was tested for a plateau by relaxing its atoms further, towards 0.001 eV/Å, and then its cell if they moved, and any fall of over 0.5 meV per formula unit was kept. The reversed states and any minimum on a route weren't tested so. The cations are in one fixed quasi-random arrangement. Coordinations are Hoppe's effective ones, with their weighted bond lengths. The dopants' and vacancies' sites aren't searched again in the reversed state, so it can differ in energy. Uniform reversal is a climbing elastic band on which the rows of anions along c are held in step, as is the ions' net shift along a and b. The atoms are otherwise free. A barrier is its top over the starting state. That top wasn't tested for a second unstable direction, so a lower way may lie beside it. The polarisation is half the charge that a reversal moves along c, by Berry phases. Those phases, and the images' and the reversed state's energies, are at (¼, ¼, ¼). The steepest slope is the field along c at which the band's own path would run downhill throughout. Nothing is relaxed in a field, so it only estimates the intrinsic coercive field. Real films switch by nuclei and moving walls, at lower fields. The free path holds no atoms, and its barrier depends on the cell's size. It was searched with PET-MAD, on which its way between the saddles rests. The other methods have only the saddle that is highest in the main one.", "known_errors": ["The checks against measurements give mean differences, for r²SCAN+rVV10 unless another method is named. Our marks were set beforehand. A value's is in brackets, and changes between compositions or stresses have to be within 50% of their size, with 80% going the right way.", "The polarisation by the tetragonal route, against spontaneous ones inferred from Y-doped HfO2 films: 12% off on 3 values (mark 20%). This met our marks.", "That polarisation, against √3 times the remanent one of (111) HfO2 films with Ce, Y or Zr: 2.1 times as large on 5 values (mark 20%); the changes are 46% off; 2 of 2 go the right way. This missed our marks. A remanent value counts only the part of a film that is polar and switches.", "The steepest slope of a uniform reversal's energy against its polarisation, on the route where it's least, against the coercive fields along c of (111) HfO2 films with Ce, Y or Zr: 7.7 times as large on 5 values (mark 50%). This missed our marks. Films switch by nuclei and moving walls.", "Barriers have no measured values. Other dopants weren't checked, nor the effects of vacancies or strain.", "VASP's r²SCAN+rVV10 differs by 4% on 22 barriers (of 74 meV per formula unit on average).", "In undoped crystals, on 24 barriers (of 106 meV per formula unit on average), the differences from the RPA are 5% for r²SCAN+rVV10, 7% for r²SCAN, 5% for PBEsol, 9% for LDA and 12% for HSE06.", "The free path is searched twice, the second time harder, and the lower sound one is kept. ", "Our DFT code warns that the Berry phases' mesh is coarse, but 2×2×4 k-points changed 15 polarisations by 0.3% at most.", "Another quasi-random arrangement of the dopants changed 48 uniform barriers by 11% on average, and 37 meV per formula unit at most."], "starting_state": {"r²SCAN+rVV10": {"a_b_c_A": [5.207, 5.009, 5.054], "angles_deg": [88.4, 88.5, 88.5], "volume_per_cation_site_A3": 32.92, "by_element": {"Hf": {"coordination": 6.7, "bond_A": 2.12, "bader_charge_e": 2.71}, "Zr": {"coordination": 6.7, "bond_A": 2.131, "bader_charge_e": 2.67}, "O": {"coordination": 3.4, "bond_A": 2.124, "bader_charge_e": -1.35}, "N": {"coordination": 3.9, "bond_A": 2.122, "bader_charge_e": -1.71}}, "mean_anion_shifts_from_fluorite_A": {"tetragonal_along_a": 0.335, "polar_along_c": 0.279, "antipolar_along_c": 0.271}, "mean_stress_in_the_plane_GPa": -7.8}, "gap_eV": {"r²SCAN+rVV10": 3.71, "HSE06": 4.69}}, "uniform_reversal": {"by the tetragonal structure": {"motion": "The threefold oxygens go back through their fluorite sites, and the same layers end polar.", "barrier_meV_per_formula_unit": {"r²SCAN+rVV10": 46.8, "r²SCAN": 44.3, "PBEsol": 44.7, "LDA": 43.3, "HSE06": 40.4}, "polarisation_uC_per_cm2": {"r²SCAN+rVV10": 51.9, "r²SCAN": 50.5, "PBEsol": 52.7, "LDA": 54.1}, "steepest_slope_as_a_field_there_and_back_MV_per_cm": {"r²SCAN+rVV10": [9.8, 6.6], "r²SCAN": [9.4, 6.1], "PBEsol": [9.7, 6.5], "LDA": [9.2, 7.4]}, "reversed_state's_energy_meV_per_formula_unit": {"r²SCAN+rVV10": 26.6, "r²SCAN": 25.7, "PBEsol": 25.1, "LDA": 26.5}, "r²SCAN+rVV10": {"tetragonal_minimum": "a distorted one, in which only 64% of the Hf and Zr that could have eight bonds keep them", "polarisation_normal_to_the_film_uC_per_cm2": 30.9, "anions'_mean_travel_against_the_cations_A": 0.546, "effective_charge_of_an_anion_over_that_travel_e": -1.98, "images": {"charge_switched_uC_per_cm2": [0.0, 5.9, 12.8, 22.3, 28.1, 34.9, 41.8, 54.2, 68.5, 81.4, 88.7, 96.4, 103.7], "energy_meV_per_formula_unit": [0.0, 6.5, 20.3, 28.8, 26.0, 18.1, 12.6, 19.6, 35.9, 46.9, 42.8, 32.9, 26.6], "largest_force_left_eV_per_A": 0.05}}, "top": {"r²SCAN+rVV10": {"a_b_c_A": [5.21, 5.038, 5.073], "angles_deg": [87.9, 88.2, 88.2], "volume_per_cation_site_A3": 33.23, "by_element": {"Hf": {"coordination": 6.3, "bond_A": 2.111, "bader_charge_e": 2.72}, "Zr": {"coordination": 6.4, "bond_A": 2.129, "bader_charge_e": 2.67}, "O": {"coordination": 3.3, "bond_A": 2.121, "bader_charge_e": -1.36}, "N": {"coordination": 3.9, "bond_A": 2.128, "bader_charge_e": -1.73}}, "mean_anion_shifts_from_fluorite_A": {"tetragonal_along_a": 0.3, "polar_along_c": -0.145, "antipolar_along_c": -0.133}, "mean_stress_in_the_plane_GPa": -6.2}, "gap_eV": {"r²SCAN+rVV10": 3.82, "HSE06": 4.8}}}, "with the layers changing roles": {"motion": "The spacer layers turn polar as the polar ones turn into spacers. Halfway is the Pbcn structure, or the tetragonal one where the antipolar shift vanishes.", "barrier_meV_per_formula_unit": {"r²SCAN+rVV10": 61.1, "r²SCAN": 58.5, "PBEsol": 59.9, "LDA": 60.3, "HSE06": 57.0}, "polarisation_uC_per_cm2": {"r²SCAN+rVV10": 54.7, "r²SCAN": 52.8, "PBEsol": 55.1, "LDA": 57.1}, "steepest_slope_as_a_field_there_and_back_MV_per_cm": {"r²SCAN+rVV10": [9.3, 6.7], "r²SCAN": [8.7, 5.7], "PBEsol": [9.2, 6.1], "LDA": [10.1, 6.3]}, "reversed_state's_energy_meV_per_formula_unit": {"r²SCAN+rVV10": 40.0, "r²SCAN": 40.6, "PBEsol": 41.5, "LDA": 42.6}, "antipolar_shift_near_halfway_A": {"r²SCAN+rVV10": 0.01, "r²SCAN": 0.02, "PBEsol": 0.0, "LDA": 0.0}, "r²SCAN+rVV10": {"polarisation_normal_to_the_film_uC_per_cm2": 32.6, "anions'_mean_travel_against_the_cations_A": 0.57, "effective_charge_of_an_anion_over_that_travel_e": -2.0, "images": {"charge_switched_uC_per_cm2": [0.0, 3.9, 7.9, 12.2, 16.5, 21.4, 26.3, 31.8, 37.6, 43.6, 50.1, 57.0, 63.6, 69.9, 75.7, 81.2, 85.4, 91.6, 96.4, 100.8, 105.1, 109.4], "energy_meV_per_formula_unit": [0.0, 2.5, 8.5, 16.5, 24.5, 30.9, 34.0, 33.6, 30.3, 26.2, 25.4, 28.9, 38.0, 48.2, 56.0, 60.3, 61.2, 58.7, 53.6, 47.4, 42.2, 40.0], "largest_force_left_eV_per_A": 0.08}}, "top": {"r²SCAN+rVV10": {"a_b_c_A": [5.201, 5.038, 5.074], "angles_deg": [87.8, 88.3, 88.3], "volume_per_cation_site_A3": 33.19, "by_element": {"Hf": {"coordination": 6.4, "bond_A": 2.114, "bader_charge_e": 2.72}, "Zr": {"coordination": 6.3, "bond_A": 2.127, "bader_charge_e": 2.67}, "O": {"coordination": 3.3, "bond_A": 2.124, "bader_charge_e": -1.36}, "N": {"coordination": 3.1, "bond_A": 2.087, "bader_charge_e": -1.71}}, "mean_anion_shifts_from_fluorite_A": {"tetragonal_along_a": 0.3, "polar_along_c": -0.163, "antipolar_along_c": 0.144}, "mean_stress_in_the_plane_GPa": -6.4}, "gap_eV": {"r²SCAN+rVV10": 3.39, "HSE06": 4.3}}}, "across the cation planes": {"motion": "The threefold oxygens go on through a plane of cations, by the Pbcm structure. That moves charge the opposite way to the other two routes.", "barrier_meV_per_formula_unit": {"r²SCAN+rVV10": 154.1, "r²SCAN": 165.2, "PBEsol": 153.7, "LDA": 152.7, "HSE06": 181.2}, "polarisation_uC_per_cm2": {"r²SCAN+rVV10": 66.4, "r²SCAN": 67.2, "PBEsol": 66.1, "LDA": 66.4}, "steepest_slope_as_a_field_there_and_back_MV_per_cm": {"r²SCAN+rVV10": [17.4, 17.3], "r²SCAN": [18.3, 17.6], "PBEsol": [18.2, 18.3], "LDA": [18.7, 19.1]}, "reversed_state's_energy_meV_per_formula_unit": {"r²SCAN+rVV10": 22.4, "r²SCAN": 22.0, "PBEsol": 20.5, "LDA": 20.9}, "r²SCAN+rVV10": {"polarisation_normal_to_the_film_uC_per_cm2": 39.6, "anions'_mean_travel_against_the_cations_A": 0.687, "effective_charge_of_an_anion_over_that_travel_e": -2.01, "images": {"charge_switched_uC_per_cm2": [0.0, 7.5, 18.1, 32.7, 51.2, 72.9, 89.5, 103.4, 115.5, 125.3, 132.7], "energy_meV_per_formula_unit": [0.0, 7.8, 37.8, 89.9, 138.3, 154.4, 137.6, 96.1, 54.5, 29.6, 22.4], "largest_force_left_eV_per_A": 0.08}}, "top": {"r²SCAN+rVV10": {"a_b_c_A": [5.21, 4.97, 5.01], "angles_deg": [89.3, 88.9, 88.9], "volume_per_cation_site_A3": 32.41, "by_element": {"Hf": {"coordination": 6.1, "bond_A": 2.106, "bader_charge_e": 2.69}, "Zr": {"coordination": 6.2, "bond_A": 2.125, "bader_charge_e": 2.66}, "O": {"coordination": 3.1, "bond_A": 2.106, "bader_charge_e": -1.35}, "N": {"coordination": 4.0, "bond_A": 2.095, "bader_charge_e": -1.67}}, "mean_anion_shifts_from_fluorite_A": {"tetragonal_along_a": 0.377, "polar_along_c": 0.649, "antipolar_along_c": 0.646}, "mean_stress_in_the_plane_GPa": -5.8}, "gap_eV": {"r²SCAN+rVV10": 3.14, "HSE06": 4.14}}}}, "easiest_uniform_route": {"r²SCAN+rVV10": "by the tetragonal structure", "r²SCAN": "by the tetragonal structure", "PBEsol": "by the tetragonal structure", "LDA": "by the tetragonal structure", "HSE06": "by the tetragonal structure"}, "lowest_free_path_found": {"search": "PET-MAD relaxed 14 paths, towards 3 reversed states. The one that was kept, by its r²SCAN+rVV10 top, began as the route by the tetragonal structure, taken as a moving front. It has 2 high summits in PET-MAD, of which r²SCAN+rVV10 refined 1.", "barrier_meV_per_formula_unit": {"r²SCAN+rVV10": 34.1, "r²SCAN": 32.4, "PBEsol": 32.3, "LDA": 32.2, "HSE06": 29.7}, "r²SCAN+rVV10": {"barrier_eV_per_cell": 1.09, "barrier_over_the_lowest_uniform_one": 0.73, "rows_of_oxygen_at_the_top": {"under a fifth of the way": 0, "on their way": 3, "over four fifths of the way": 5}}, "top": {"r²SCAN+rVV10": {"a_b_c_A": [5.193, 5.038, 5.073], "angles_deg": [87.9, 88.4, 88.4], "volume_per_cation_site_A3": 33.13, "by_element": {"Hf": {"coordination": 6.5, "bond_A": 2.115, "bader_charge_e": 2.72}, "Zr": {"coordination": 6.6, "bond_A": 2.134, "bader_charge_e": 2.67}, "O": {"coordination": 3.3, "bond_A": 2.125, "bader_charge_e": -1.36}, "N": {"coordination": 3.9, "bond_A": 2.124, "bader_charge_e": -1.72}}, "mean_anion_shifts_from_fluorite_A": {"tetragonal_along_a": 0.308, "polar_along_c": -0.191, "antipolar_along_c": -0.173}, "mean_stress_in_the_plane_GPa": -6.5}, "gap_eV": {"r²SCAN+rVV10": 3.78, "HSE06": 4.76}}}, "changes": {"from": "Hf0.5Zr0.5O2 with N on 3.12% of the anion sites and compensating vacancies on 1.56% of the O sites, as a (111) film at 0% biaxial strain", "the barrier to uniform reversal by the tetragonal structure, in meV per formula unit": {"r²SCAN+rVV10": -3.1, "r²SCAN": -6.9, "PBEsol": -3.8, "LDA": -0.4, "HSE06": -9.4, "methods_agree_on_the_sign": "too close to tell"}, "the barrier to uniform reversal with the layers changing roles, in meV per formula unit": {"r²SCAN+rVV10": -3.0, "r²SCAN": -4.2, "PBEsol": -2.7, "LDA": -1.9, "HSE06": -5.4, "methods_agree_on_the_sign": "too close to tell"}, "the barrier to uniform reversal across the cation planes, in meV per formula unit": {"r²SCAN+rVV10": -13.0, "r²SCAN": -11.9, "PBEsol": -12.6, "LDA": -13.4, "HSE06": -13.3, "methods_agree_on_the_sign": "yes"}, "the barrier on the lowest free path found, in meV per formula unit": {"r²SCAN+rVV10": -11.1, "r²SCAN": -13.2, "PBEsol": -10.7, "LDA": -7.2, "HSE06": -14.4, "methods_agree_on_the_sign": "yes"}, "the polarisation that reverses by the tetragonal structure, in μC/cm²": {"r²SCAN+rVV10": 2.5, "r²SCAN": 2.6, "PBEsol": 2.5, "LDA": 2.2, "methods_agree_on_the_sign": "yes"}, "the polarisation that reverses across the cation planes, in μC/cm²": {"r²SCAN+rVV10": -0.8, "r²SCAN": -1.0, "PBEsol": -0.8, "LDA": -0.7, "methods_agree_on_the_sign": "yes"}}, "r²SCAN+rVV10_structure_at_the_top_by_the_tetragonal_structure": {"cell_A": [[10.416, 0.193, 0.183], [0.131, 10.074, 0.183], [0.131, 0.193, 10.143]], "fractional_positions": {"Hf": "0.9875 0.0032 0.0289; 0.9845 0.0054 0.5331; 0.0111 0.2426 0.7821; 0.9848 0.4952 0.5211; 0.0128 0.7381 0.2794; 0.2369 0.2461 0.5313; 0.2562 0.7509 0.5351; 0.4985 0.2442 0.2638; 0.5112 0.2314 0.7774; 0.4817 0.5016 0.0218; 0.4906 0.4909 0.5130; 0.5021 0.7381 0.2786; 0.7616 0.0114 0.7854; 0.7398 0.2493 0.0296; 0.7316 0.2421 0.5355; 0.7404 0.7481 0.0287", "Zr": "0.0103 0.2392 0.2760; 0.9869 0.5080 0.0241; 0.0122 0.7453 0.7740; 0.2551 0.9974 0.2804; 0.2614 0.0041 0.7815; 0.2409 0.2473 0.0244; 0.2571 0.5042 0.2831; 0.2676 0.5069 0.7783; 0.2436 0.7438 0.0277; 0.4905 0.9994 0.0276; 0.4905 0.0187 0.5172; 0.4994 0.7348 0.7902; 0.7572 0.0097 0.2826; 0.7566 0.5031 0.2790; 0.7606 0.5108 0.7784; 0.7609 0.7501 0.5197", "O": "0.1426 0.1132 0.1511; 0.1051 0.1032 0.4025; 0.1385 0.1125 0.6534; 0.1106 0.1110 0.9043; 0.0783 0.3525 0.1141; 0.1664 0.3433 0.3647; 0.0767 0.3507 0.6174; 0.1679 0.3491 0.8610; 0.1402 0.6114 0.1492; 0.1072 0.6015 0.3988; 0.1547 0.6220 0.6499; 0.1089 0.6119 0.8974; 0.0811 0.8609 0.1329; 0.1664 0.8426 0.3761; 0.0988 0.8665 0.6263; 0.1652 0.8561 0.8764; 0.3907 0.1314 0.1488; 0.3550 0.1319 0.4003; 0.3836 0.1422 0.6481; 0.3593 0.1309 0.8982; 0.3308 0.3879 0.1255; 0.4133 0.3911 0.3670; 0.3253 0.3985 0.6087; 0.4160 0.3818 0.8775; 0.3933 0.6284 0.1605; 0.3564 0.6312 0.4050; 0.4091 0.6255 0.6495; 0.3330 0.8879 0.1265; 0.4111 0.8887 0.3772; 0.3681 0.8813 0.6344; 0.4150 0.8943 0.8797; 0.6398 0.1157 0.1519; 0.6057 0.1357 0.3942; 0.6139 0.1153 0.9089; 0.5864 0.3607 0.1269; 0.6547 0.3754 0.3912; 0.5795 0.3606 0.6348; 0.6693 0.3546 0.8709; 0.6425 0.6208 0.1592; 0.6090 0.6293 0.4123; 0.6552 0.6624 0.6655; 0.6143 0.6091 0.9120; 0.5844 0.8566 0.1316; 0.6514 0.8847 0.4108; 0.6613 0.8575 0.8675; 0.8906 0.1377 0.1514; 0.8537 0.1346 0.4029; 0.8899 0.1427 0.6514; 0.8612 0.1430 0.9013; 0.8278 0.3994 0.1189; 0.9163 0.3916 0.3675; 0.8204 0.4035 0.6143; 0.9195 0.4019 0.8657; 0.8931 0.6455 0.1441; 0.8594 0.6328 0.3916; 0.9063 0.6359 0.6420; 0.8575 0.6442 0.8939; 0.8244 0.9017 0.1197; 0.9104 0.8845 0.3813; 0.8356 0.8929 0.6314; 0.9206 0.8987 0.8739", "N": "0.3616 0.6326 0.9036; 0.6327 0.0948 0.6482"}}, "run_times": ["tighter r²SCAN+rVV10 relaxations of the phases in our DFT code, 6 runs (95 atoms): 57 to 108 s each on 8 vCPUs (AMD EPYC, AMD EPYC 9755).", "one route's r²SCAN+rVV10 relaxations and elastic bands in our DFT code, with starts and steps from PET-MAD, 4 runs (95 atoms): 643 to 2,542 s each on 8 vCPUs (AMD EPYC 9755).", "a search for paths with PET-MAD, and its r²SCAN+rVV10 saddles in our DFT code, 2 runs (95 atoms): 1,094 to 1,406 s each on 16 vCPUs (Intel Xeon 6975P-C).", "r²SCAN+rVV10 single points in our DFT code, with a search for lower electronic states and Bader charges (95 atoms): 1,732 s on 8 vCPUs (AMD EPYC 9755).", "the phases, bands and saddle relaxed again in r²SCAN, in our DFT code, with steps from PET-MAD (95 atoms): 3,074 s on 8 vCPUs (AMD EPYC 9755).", "tighter r²SCAN relaxations of the phases in our DFT code (95 atoms): 310 s on 8 vCPUs (AMD EPYC 9755).", "r²SCAN single points in our DFT code, with a search for lower electronic states (95 atoms): 956 s on 8 vCPUs (AMD EPYC 9755).", "the phases, bands and saddle relaxed again in PBEsol, in our DFT code, with steps from PET-MAD (95 atoms): 1,424 s on 8 vCPUs (AMD EPYC 9755).", "tighter PBEsol relaxations of the phases in our DFT code (95 atoms): 242 s on 8 vCPUs (AMD EPYC 9755).", "PBEsol single points in our DFT code, with a search for lower electronic states (95 atoms): 186 s on 8 vCPUs (AMD EPYC 9755).", "the phases, bands and saddle relaxed again in LDA, in our DFT code, with steps from PET-MAD (95 atoms): 2,602 s on 8 vCPUs (AMD EPYC 9755).", "tighter LDA relaxations of the phases in our DFT code (95 atoms): 189 s on 8 vCPUs (AMD EPYC 9755).", "LDA single points in our DFT code, with a search for lower electronic states (95 atoms): 186 s on 8 vCPUs (AMD EPYC 9755).", "HSE06 single points in our DFT code, with a search for lower electronic states (95 atoms): 72 s on one H100.", "r²SCAN+rVV10 single points in our DFT code, with a search for lower electronic states and Berry phases (95 atoms): 4,848 s on 8 vCPUs (AMD EPYC 9755).", "r²SCAN single points in our DFT code, with a search for lower electronic states and Berry phases (95 atoms): 3,307 s on 8 vCPUs (AMD EPYC 9755).", "PBEsol single points in our DFT code, with a search for lower electronic states and Berry phases (95 atoms): 770 s on 8 vCPUs (AMD EPYC 9755).", "LDA single points in our DFT code, with a search for lower electronic states and Berry phases (95 atoms): 856 s on 8 vCPUs (AMD EPYC 9755)."]}